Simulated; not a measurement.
{"formula": "KAg3HfS4", "space_group": "P-43m", "property": "relaxed structure and formation energy", "method": {"name": "r²SCAN+rVV10", "program": "dft"}, "notes": ["A learned potential took the relaxation's first steps, and DFT finished it. No distortion of lower symmetry was looked for, except any that an order of spins or orbitals brings, so the crystal may be unstable against one.", "The values with spin–orbit coupling rest on a further run, with no atom moved. All the others leave it out.", "The hull is built from a list of measured and predicted phases of these elements, in the same method. Most of those were relaxed by a learned potential and then loosely by DFT, which in a few left the potential's cell as it was.", "In our tests the cohesive energies of 22 transition metals missed by 0.4 eV per atom on average, and a compound carries its elements' errors in proportion.", "The formation energy is relative to bcc K, fcc Ag, hcp Hf and orthorhombic S₈.", "Our list of phases has no other structure of this formula, so none was compared.", "r²SCAN+rVV10 puts Cu's and Ag's filled d levels too high, so such a compound's gap is typically 0.6 to 1.1 eV too narrow, and can close."], "values": {"formation_energy_eV_per_atom": -0.883, "energy_above_hull_meV_per_atom": 70, "cohesive_energy_eV_per_atom": 4.15, "band_gap_eV": 1.65, "gap_is_direct": false, "least_direct_gap_eV": 2.27, "density_g_per_cm3": 4.63, "volume_Å3_per_atom": 26.66, "magnetic_order": "none", "formation_energy_with_spin_orbit_eV_per_atom": -0.881, "band_gap_with_spin_orbit_eV": 1.6, "least_direct_gap_with_spin_orbit_eV": 2.18, "dimensions_of_bonding": 3, "is_polar": false, "nearest_neighbours_Å": {"Hf–S": 2.39, "Ag–S": 2.61, "K–S": 2.99}, "neighbours": {"K": "4 S at 2.99 Å [KS₄ tetrahedron]", "Ag": "4 S at 2.61 Å and 2 Hf at 3.11 Å [AgS₄ tetrahedron, angles 97 to 116°]", "Hf": "4 S at 2.39 Å and 6 Ag at 3.11 Å [HfS₄ tetrahedron]", "S": "1 Hf at 2.39 Å, 3 Ag at 2.61 Å and 1 K at 2.99 Å"}, "lowest_mixture_of_other_formulas": [{"formula": "K2Hf3S7", "space_group": "P-1", "share_of_atoms": 0.444, "formation_energy_eV_per_atom": -1.803, "structure_is_from": "our own calculations"}, {"formula": "KAg5S3", "space_group": "P-62c", "share_of_atoms": 0.333, "formation_energy_eV_per_atom": -0.383, "structure_is_from": "the Materials Project"}, {"formula": "Ag2S", "space_group": "P2_1/c", "share_of_atoms": 0.222, "formation_energy_eV_per_atom": -0.107, "structure_is_from": "the Materials Project"}], "energy_above_that_mixture_meV_per_atom": 70}, "structure": {"cell": {"a": 6.214}, "sites": [["K", "1a", 0, 0, 0], ["Ag", "3c", 0, 0.5, 0.5], ["Hf", "1b", 0.5, 0.5, 0.5], ["S", "4e", 0.278, 0.278, 0.278]], "relaxed_in": "r²SCAN+rVV10", "before_relaxation": {"source": "a calculated one, made by putting other elements into a structure from the Materials Project or the Crystallography Open Database and relaxing it with the learned potential PET-OMat", "space_group": "P-43m", "cell": {"a": 6.298}, "sites": [["K", "1a", 0, 0, 0], ["Ag", "3c", 0, 0.5, 0.5], ["Hf", "1b", 0.5, 0.5, 0.5], ["S", "4e", 0.2799, 0.2799, 0.2799]]}}, "notes_on_the_results": {"notes": ["Through its 4 S, Ag shares edges with 2 Hf, and corners with 8 Ag (Ag–S–Ag 115°). Through its 4 S, Hf shares edges with 6 Ag. That count leaves out K.", "No moments survive from a start with parallel spins.", "The band gap is indirect, from R to Γ. The least direct gap lies at Γ."], "on_the_method": {"known_error": "On compounds with a large volume per atom in our tests, it missed measured formation enthalpies by 0.06 eV per atom and volumes by 1.7% on average. Its competing phases and elements may have used any of our builds. Put on one zero, their energies agreed within 0.13 meV per atom in nine of ten, but about one magnetic run in fifty ended in another state."}}, "run_times": {"relaxation_and_ground_state": ["r²SCAN+rVV10 single point, 3 runs (9 atoms): from 13 s (32 k-points) to 26 s (54 k-points, spin-polarised) on 4 vCPUs (Intel Xeon), summing to 62 s.", "r²SCAN+rVV10 relaxation (9 atoms, 54 k-points, 5 steps): 20 s on 4 vCPUs (Intel Xeon).", "r²SCAN+rVV10 single point with band energies, 2 runs (9 atoms, 54 k-points): 13 s (bands at 4 k-points) and 19 s (bands at 19 k-points) on 4 vCPUs (Intel Xeon).", "r²SCAN+rVV10+SOC single point with band energies (9 atoms, 32 k-points, bands at 7 k-points): 33 s on 4 vCPUs (Intel Xeon).", "Together these used 9.8 vCPU-minutes."]}}